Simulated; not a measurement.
{"formula": "FeRh3Sb8", "space_group": "P2/m", "property": "relaxed structure and formation energy", "method": {"name": "r²SCAN", "program": "dft", "known_error": "On magnetic metals in our tests, it missed measured formation enthalpies by 0.08 eV per atom and volumes by 2% on average. Its competing phases and elements may have used any of our builds. Put on one zero, their energies agreed within 0.13 meV per atom in nine of ten, but about one magnetic run in fifty ended in another state."}, "notes": ["A learned potential took the relaxation's first steps, and DFT finished it. No distortion of lower symmetry was looked for, except any that an order of spins or orbitals brings, so the crystal may be unstable against one.", "The values with spin–orbit coupling rest on a further run, with no atom moved and the spins started along c. All the others leave it out.", "The hull is built from a list of measured and predicted phases of these elements, in the same method. Most of those were relaxed by a learned potential and then loosely by DFT, which in a few left the potential's cell as it was.", "In our tests the cohesive energies of 22 transition metals missed by 0.4 eV per atom on average, and a compound carries its elements' errors in proportion.", "The states at the Fermi level are averaged over about 0.1 eV.", "A label such as Rh1 counts that element's sites, in the structure's order.", "The formation energy is relative to ferromagnetic bcc Fe, fcc Rh and rhombohedral Sb.", "Our list of phases has no other structure of this formula, so none was compared.", "r²SCAN puts the magnetic metals Cr, Fe and Co too low in energy beside many of their compounds, so one that has been made can seem unstable, most of all where that element is among its competing phases. In our tests, the formation energies of CoSb, Co₂P, Zr₂Co, HfCo₂, FeGe, FeSi and Cr₃Si lay about 0.1 to 0.2 eV per atom above measured ones, but those of Pt's alloys with Cr or Fe (CrPt₃, FePt, FePt₃ and Fe₃Pt) lay about as far below.", "r²SCAN can give a metal moments that are too large, or that the real one lacks, and can choose the wrong order."], "values": {"formation_energy_eV_per_atom": -0.342, "energy_above_hull_meV_per_atom": 79, "cohesive_energy_eV_per_atom": 3.79, "band_gap_eV": 0.0, "states_at_fermi_level_per_eV_per_atom": 0.23, "unenhanced_sommerfeld_coefficient_mJ_per_K2_per_mol_of_atoms": 0.55, "density_g_per_cm3": 8.35, "volume_Å3_per_atom": 22.19, "magnetic_order": "antiferromagnetic", "kind_of_order_is_decided_in_this_method": true, "net_moment_μB_per_formula_unit": 0.0, "formation_energy_with_spin_orbit_eV_per_atom": -0.339, "band_gap_with_spin_orbit_eV": 0.0, "states_at_fermi_level_with_spin_orbit_per_eV_per_atom": 0.24, "dimensions_of_bonding": 3, "is_polar": false, "nearest_neighbours_Å": {"Fe–Sb": 2.62, "Rh–Sb": 2.63}, "neighbours": {"Fe": "6 Sb (2 at 2.62 and 4 at 2.63 Å) [octahedron, angles 85 to 95°]", "Rh1 and Rh2": "6 Sb at 2.63 to 2.65 Å [octahedron, angles 85 to 95°]", "Sb1 and Sb4": "3 Rh at 2.63 to 2.64 Å and 1 Sb at 2.87 Å", "Sb2": "1 Fe at 2.62 Å, 2 Rh at 2.65 Å and 1 Sb at 2.87 Å", "Sb3": "2 Fe at 2.63 Å, 1 Rh at 2.64 Å and 1 Sb at 2.90 Å"}, "shortest_distances_of_other_pairs_Å": {"Fe–Fe": 3.56, "Rh–Rh": 3.56}, "lowest_mixture_of_other_formulas": [{"formula": "RhSb3", "space_group": "Im-3", "share_of_atoms": 0.667, "formation_energy_eV_per_atom": -0.443, "structure_is_from": "the Materials Project"}, {"formula": "RhSb2", "space_group": "P2_1/c", "share_of_atoms": 0.25, "formation_energy_eV_per_atom": -0.505, "structure_is_from": "the Materials Project"}, {"formula": "Fe", "share_of_atoms": 0.083}], "energy_above_that_mixture_meV_per_atom": 79}, "structure": {"cell": {"a": 5.671, "b": 3.564, "c": 13.175, "beta": 89.93}, "sites": [["Fe", "1a", 0, 0, 0], ["Rh", "1c", 0, 0, 0.5], ["Rh", "2n", 0.4999, 0.5, 0.2493], ["Sb", "2m", 0.1962, 0, 0.3186], ["Sb", "2m", 0.194, 0, 0.8198], ["Sb", "2n", 0.3, 0.5, 0.0687], ["Sb", "2n", 0.3044, 0.5, 0.5692]], "relaxed_in": "r²SCAN", "before_relaxation": {"source": "a calculated one, made by putting other elements into a structure from the Materials Project or the Crystallography Open Database and relaxing it with the learned potential PET-OMat", "space_group": "P2/m", "cell": {"a": 5.859, "b": 3.386, "c": 13.24, "beta": 90.06}, "sites": [["Fe", "1a", 0, 0, 0], ["Rh", "1c", 0, 0, 0.5], ["Rh", "2n", 0.4978, 0.5, 0.2472], ["Sb", "2m", 0.1857, 0, 0.3172], ["Sb", "2m", 0.1881, 0, 0.8273], ["Sb", "2n", 0.2971, 0.5, 0.0658], ["Sb", "2n", 0.3122, 0.5, 0.5714]]}}, "run_times": {"relaxation_and_ground_state": ["The learned potential PET-OMat, first guess at the structure, which DFT may not use (12 atoms): 9 s on 4 vCPUs (Intel Xeon).", "r²SCAN single point, 2 runs (12 atoms): 20 s (160 k-points, light settings) and 25 s (32 k-points, spin-polarised) on 4 vCPUs (AMD EPYC).", "r²SCAN single point, 21 runs (spin-polarised): from 12 s (12 atoms, 160 k-points, light settings) to 76 s (48 atoms, 40 k-points, light settings) on 16 vCPUs, summing to 11 min.", "r²SCAN relaxation, 2 runs (spin-polarised): 45 s (24 atoms, 84 k-points, 6 steps) and 56 s (12 atoms, 160 k-points, 11 steps) on 16 vCPUs (AMD EPYC).", "r²SCAN single point with band energies (24 atoms, 168 k-points, bands at 143 k-points, spin-polarised): 2.1 min on 16 vCPUs (AMD EPYC).", "r²SCAN single point with density of states (24 atoms, 42 k-points, 336-point k-mesh for the density of states, spin-polarised): 71 s on 16 vCPUs (AMD EPYC).", "r²SCAN+SOC single point with density of states (24 atoms, 42 k-points, 336-point k-mesh for the density of states): 3.2 min on 16 vCPUs (AMD EPYC).", "Together these used 5.2 vCPU-hours."]}}